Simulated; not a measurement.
{"property": "core-level binding energies and their shifts (XPS)", "surface": "amorphous SiO₂ with 4.1 OH per nm²", "species": "What this step leaves on the surface.", "step": "Later ligand exchange, on amorphous SiO₂ with 4.1 OH per nm²: first ZrCl₄ binds at O–H and loses Cl as HCl; and in this step the grafted group loses Cl as HCl to another O–H", "equation": "O–H* + O–ZrCl₃* → (O)₂ZrCl₂* + HCl", "notation": "A star marks what is bound to the surface. The atoms before a grafted atom count the surface's hydrogens that its ligands have taken, and it may be bonded to more.", "molecules": ["ZrCl₄, zirconium tetrachloride", "HCl, hydrogen chloride"], "structure_from": "r²SCAN+rVV10 in our DFT code relaxed it, after a search with a learned potential. In that functional the step's energy is +0.92 eV, where a negative one is downhill. That doesn't show that the step occurs, and the product may have lower forms.", "series": ["Core levels after a step on several surfaces: first ZrCl₄ binds at X–H and loses Cl as HCl; and in this step the grafted group loses Cl as HCl to another X–H, changing the surface", "Core levels after a step on amorphous SiO₂ with 4.1 OH per nm²: first MCl₄ binds at O–H and loses Cl as HCl; and in this step the grafted group loses Cl as HCl to another O–H, changing the central atom M", "Core levels after a step on amorphous SiO₂ with 4.1 OH per nm²: first ZrL₄ binds at O–H and loses L as HL; and in this step the grafted group loses L as HL to another O–H, changing the ligand L", "Core levels after a step on amorphous SiO₂ with 4.1 OH per nm²: ZrCl₄ loses one Cl after another, the first as it arrives from the gas, changing the number of ligands already lost"], "slab": "The slab was cut from a glass that the learned potential PET-MAD-S 1.6 quenched from the melt, and that r²SCAN+rVV10 relaxed to zero stress. Its lower part is held, and the cut bonds there are capped with H or OH. That potential chose which silanols to condense, and annealed the top, and r²SCAN+rVV10 then chose among several forms. Here its cell has 60 O, 29 Si, 10 H, Zr and 2 Cl in all, on 1.45 nm², which makes 0.69 of the added species per nm². This is one patch of 1.5 nm² of one glass, whose sites differ from each other and from other patches'. It has strained small rings, and hollows about 5 Å deep. The clean face is metastable, as a rearranged form of a slab of 101 atoms lies about 1.6 eV lower in r²SCAN+rVV10.", "definition": "A binding energy is the energy that takes one electron out of that atom's core shell, with the other electrons relaxed and the nuclei held, as in the main line of an X-ray photoelectron spectrum (XPS). It counts from the clean face's vacuum level, with the substrate's own lines held where they are on the clean face, as spectra are aligned in practice. A measured spectrum counts from the sample's Fermi level, and so lies several eV lower, so it's the distances between the lines here, the substrate's included, that compare with one. A shift is this line less the other, so that a positive one is a higher binding energy. Its initial-state part is the change in the depth of the shell's Kohn–Sham level without a hole, and its final-state part is the rest, which is negative where the hole is better screened. Satellites, multiplets and vibrations are left out.", "method": "Plane-wave PAW DFT in VASP 6.6.1, in r²SCAN, HSE06 and PBEsol, all on that one structure, with a cutoff of 450 eV, real-space projectors, Gaussian smearing of 0.05 eV, the Γ point, and the Coulomb kernel cut off across the vacuum. The PAW files are O, Si_GW, H, Zr_sv and Cl_GW. Each energy is the difference of two self-consistent total energies, with and without the hole (ΔSCF). The hole is spherical and has no spin, and the rest of the core is frozen. The runs have no spin. The electron leaves the slab. Our own classical correction turns the thin slab, with a hole in every cell, into a thick solid with one hole. It treats the hole as a charge in a layered dielectric (after Komsa and Pasquarello, Phys. Rev. Lett. 110, 095505, 2013), whose permittivity is the slab's own answer to a field in r²SCAN. With a hole the bands' fillings are held, with few or no empty bands, so VASP's warnings of too few bands and of their order are expected. The energy is minimised until a step gains under 3 meV, or for at most 16 steps (twice, if those still gain over 30), in PBEsol from the ground state's orbitals, and then in each other functional from the last one's. That aims at the state which grows out of the ground state, though where the hole pulls an empty level down, electrons can drift into it. Charges are Bader's, from critic2, and count the hole's own. They're only a rough guide to a shift, since a hole makes its atom's basin swell, and the border between two atoms of one element moves easily. So a species' gain of Bader electrons overstates what the hole draws from the slab, most of all where its atom is bonded to the surface. A bond here is a distance within about 0.4 Å of the sum of two covalent radii.", "scale": "The calculation gives only differences, so each functional is made to match one measured line of each element, which no shift depends on: Zr 3d5/2 at 178.8 eV from the Fermi level in zirconium (as given by the X-Ray Data Booklet), with HSE06 made to match r²SCAN on ZrCl4 gas instead; Cl 2p3/2 at 207.39 eV in HCl gas (as given by Beach, 1985); O 1s at 539.9 eV in H2O gas (as given by Ozaki et al., 2016); Si 2p3/2 at 107.1 eV in SiH4 gas (our estimate from the 107.3 eV that Ozaki et al., 2016 give for Si 2p, which we take for the doublet's centre). ", "known_errors": "Our lab check was on OH, water and small molecules on oxides, half of them on TiO₂. r²SCAN missed 14 measured shifts between two lines of one element in one sample by 0.30 eV on average, or 11% of their mean size (HSE06 by 0.31 eV and PBEsol by 0.29 eV), and by 1.1 at most, and had the right sign in 14 of the 14 of 0.2 eV or more. It missed 4 distances between lines of unlike elements by 0.34 eV on average, or 0.16% (HSE06 by 0.26 eV and PBEsol by 0.53 eV), and by 0.5 at most. That met our own marks. It had no case like this one, with such a species on this sort of substrate, so these values' errors may be larger. A transition metal's own line in a compound is less sure: r²SCAN missed 6 measured shifts of Ti, Cr, Fe and Co between gases by 0.45 eV on average, or 18% (HSE06 by 0.30 eV). The scale of Zr is set in a metallic crystal, and carries over to other materials less well. On such scales r²SCAN's binding energies of gases were off from measurements by -0.1 to +0.1 eV for Sn, -1.2 to -0.3 eV for Ti, -1.1 to -0.3 eV for Cr, +0.3 to +0.4 eV for Fe and +0.2 to +0.9 eV for Co (at most 0.3%), and no other element was tested. A distance between such a line and another element's has that error too, and shifts between like compounds should be surer. On the molecules by which we chose the PAW files, r²SCAN's shifts differed on average from those of all-electron PySCF, whose whole core relaxes, by 0.05 eV for Zr (2%; 4 molecules; 0.05 eV in the final-state part alone), 0.09 eV for Cl (3%; 7 molecules; 0.03 eV in the final-state part alone), 0.03 eV for O (2%; 8 molecules; 0.05 eV in the final-state part alone) and 0.18 eV for Si (7%; 6 molecules; 0.11 eV in the final-state part alone). In tests on a few insulators and semiconductors, a line moved by 0.03 eV on average and 0.16 at most with the holes twice as far apart, at the same coverage (21 holes, in PBEsol); by 0.03 eV on average and 0.10 at most with a thicker slab (9 holes, in PBEsol); by 0.01 eV on average and 0.08 at most with a finer k-mesh (15 holes, in PBEsol); by 0.03 eV on average and 0.13 at most with a cutoff of 600 eV and exact projectors (9 holes, in r²SCAN). Between our thin slabs of one compound, the distance of the substrate's own lines from each other varies by up to about 0.4 eV (0.7 in SrTiO₃). No shift of a surface species from a free molecule was checked against measurements, and such a one also has the error of the face's vacuum level. The lines are for this coverage, and include the field of the species in the other cells. In three PBEsol tests outside metals, a quarter of the coverage moved a line by 0.14 to 0.37 eV, or 14 to 27% of the species' change to the vacuum level. A line also depends on its structure: bonds 0.02 Å shorter moved one molecule's Hf 4f by 0.22 eV.", "substrate": {"about": "Its own lines are of a hole on one atom near the clean slab's middle, which is only 5 Å under its outermost atoms, moved by their initial-state shifts to the mean of that element's atoms there.", "binding_energy_eV": {"Si 2p3/2": {"r²SCAN": 108.86, "HSE06": 108.91, "PBEsol": 108.59}, "O 1s": {"r²SCAN": 538.2, "HSE06": 538.17, "PBEsol": 538.16}}, "standard_deviation_of_those_atoms'_levels_in_r²SCAN_eV": {"Si": 0.18, "O": 0.16}, "electronic_permittivity_in_the_slab's_middle_in_r²SCAN": 2.3, "change_of_the_vacuum_level_from_the_clean_face's_in_r²SCAN_eV": 0.05}, "lines": [{"line": "Zr 3d5/2", "atom": "Zr1", "which_is": "Zr in Cl2Zr, bonded to 2 Cl, and to 2 O of the surface", "atoms_like_it_with_itself": 1, "bond_lengths_ang": {"Cl": [2.35, 2.37], "surface O": [1.91, 1.94]}, "height_over_the_clean_face's_outermost_heavy_atom_ang": 0.4, "binding_energy_eV": {"r²SCAN": 188.57, "HSE06": 188.62, "PBEsol": 188.17}, "shifts": [{"from": "free ZrCl4's Zr bonded to 4 Cl", "eV": {"r²SCAN": -0.78, "HSE06": -0.73, "PBEsol": -0.79}, "initial-state_part_in_r²SCAN_eV": -0.4, "final-state_part_in_r²SCAN_eV": -0.38}], "in_r²SCAN": {"bader_charge_without_and_with_the_hole_e": [2.51, 2.52], "species'_gain_of_bader_electrons_with_the_hole": 0.47, "correction_for_the_hole's_images_already_included_eV": 2.41}}, {"line": "Cl 2p3/2", "atom": "Cl2", "which_is": "Cl in Cl2Zr, bonded to Zr", "atoms_like_it_with_itself": 2, "bond_lengths_ang": {"Zr": [2.35]}, "height_over_the_clean_face's_outermost_heavy_atom_ang": 2.7, "binding_energy_eV": {"r²SCAN": 205.19, "HSE06": 205.24, "PBEsol": 205.17}, "shifts": [{"from": "free ZrCl4's Cl bonded to Zr", "eV": {"r²SCAN": -0.81, "HSE06": -0.78, "PBEsol": -0.83}, "initial-state_part_in_r²SCAN_eV": -0.36, "final-state_part_in_r²SCAN_eV": -0.45}], "in_r²SCAN": {"bader_charge_without_and_with_the_hole_e": [-0.62, 0.11], "species'_gain_of_bader_electrons_with_the_hole": 0.2, "range_of_the_like_atoms'_initial-state_shifts_from_this_one_eV": [0.0, 0.13], "correction_for_the_hole's_images_already_included_eV": 2.57}}, {"line": "O 1s", "atom": "O3", "which_is": "surface O bonded to Si, and to Zr of the species", "atoms_like_it_with_itself": 2, "bond_lengths_ang": {"Si": [1.62], "species Zr": [1.91]}, "height_over_the_clean_face's_outermost_heavy_atom_ang": -0.5, "binding_energy_eV": {"r²SCAN": 537.52, "HSE06": 537.52, "PBEsol": 537.55}, "shifts": [{"from": "the substrate's own line", "eV": {"r²SCAN": -0.69, "HSE06": -0.65, "PBEsol": -0.62}, "initial-state_part_in_r²SCAN_eV": -0.13, "final-state_part_in_r²SCAN_eV": -0.56}], "in_r²SCAN": {"bader_charge_without_and_with_the_hole_e": [-1.42, -0.82], "range_of_the_like_atoms'_initial-state_shifts_from_this_one_eV": [0.0, 0.11], "correction_for_the_hole's_images_already_included_eV": 2.34}}], "agreement_of_the_functionals": {"shifts_whose_sign_they_agree_on": 3, "shifts_whose_sign_they_disagree_on": 0, "their_mean_span": "0.06 eV, or 8% of the shifts' mean size"}, "clean_face's_top_atoms'_binding_energies_in_r²SCAN_eV": ["O bonded to H and Si, 0.0 Å deep: 537.80", "O bonded to H and Si, 0.4 Å deep: 538.92", "O bonded to 2 Si, 2.8 Å deep: 538.15"], "structure": {"about": "In Å, with z along the outward normal. The atoms with lines are numbered, and the rest of the species and the slab's nearest atoms follow.", "cell_ang": [[12.048, 0.0, 0.0], [-0.184, 12.041, 0.0], [0.0, 0.0, 23.0]], "atoms": ["Zr1 0.00 0.00 0.00", "Cl2 0.05 0.29 2.33", "O3 0.99 1.39 -0.86", "Cl -2.21 0.00 -0.84", "Si 2.11 2.00 -1.87", "O 0.89 -1.65 -0.48", "O 3.56 1.44 -1.40", "O 1.75 1.46 -3.38", "O 2.22 3.60 -1.82", "H 1.45 4.20 -1.80", "H -5.32 0.45 -0.55", "Si 1.03 -2.67 -1.72"]}, "run_times": ["the ground state of a slab in VASP, in PBEsol and then r²SCAN and then HSE06, with its answer to a field (102 atoms): 790 s on 16 vCPUs (AMD EPYC).", "a core hole of a slab in VASP, in PBEsol and then r²SCAN and then HSE06, 3 runs (102 atoms): 354 to 749 s each on 16 vCPUs (AMD EPYC, Intel Xeon)."]}